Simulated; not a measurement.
{"series": "XPS lines: the dangling bonds of one stack, in a stack of SiO₂ on Si(001) (model 3)", "what_changes": "its site. The atom with the hole differs too, as each member says", "about": "These values are gathered from the members' own records, and the series may have further members that aren't given here. A pair of members is compared in the methods that have both. The methods disagree on it if two put it in opposite orders, each by more than any stated margin, and it's otherwise too close to tell if one is within that margin. Signs are counted likewise. A percentage is null where the mean size is within the margin. Agreement between methods doesn't show that they're right.", "quantities": [{"quantity": "the change that the defect makes in an atom's O 1s binding energy, in eV, with the defect in charge −1", "methods_and_checks": ["XPS binding energies by ΔSCF in VASP 6.6.1, with plane waves to 420 eV and PAW potentials, in the screened hybrid HSE06, the meta-GGA r²SCAN and the GGA PBEsol, each self-consistent. A binding energy is the total energy with one core electron taken from one atom, less the ground state's, with the atoms held. The valence electrons relax about the hole. The hole is spherical and has no spin, and the other core electrons are frozen, so there are no multiplets, spin–orbit splittings, satellites or widths. The structures were relaxed beforehand in our DFT code's HSE06. The runs have the one k-point (¼, ¼, ¼). The electron leaves the cell, and the hole's periodic images are removed by this study's own solution of Komsa and Pasquarello's model, with the layers' calculated optical permittivities. That leaves a lone hole at its nearest interface, with the thick layer on each side going on for ever, and with any layer of under 8.5 Å between them as it is. No layer has free carriers. The defect has the lowest form that a search found near its site, from starts that were built by rule or proposed by learned potentials. It's named as it was built, and its bonds show what it became. Only a few of the added and near atoms have a hole. Most near ones were picked for a bond to an added atom or for the largest change of their potential in our DFT code, so they aren't typical. Each charge has the spin that a search for lower electronic states found in our DFT code, and keeps it with the hole. Of the charges that stayed at the defect, those given are up to three that HSE06 has lowest as the Fermi level crosses the gap of Si, with the one at its top, and the neutral one of a bare O vacancy. None under −4 was tried, and those over +4 only for some impurities and added protons. The defect's own images are removed by that model too, with static permittivities, and its cell is lined up with the clean stack at the far atoms. Each binding energy is calculated as a difference from the same line in a gas, and put on an absolute scale by the measured O 1s at 539.9 eV in H₂O (as given in Huang, J. Chem. Theory Comput., 20, 7990, 2024). A shift uses no measured value. The valence edge of Si is its bulk's, at the layer's middle in the clean stack, in each functional's own bands, and a crystal's includes spin–orbit coupling. Its distance from this cell's last filled level is our DFT code's, with r²SCAN's for PBEsol. A measurement from the Fermi level is higher by that level's height over the edge. Against measurements, this study's HSE06 values (r²SCAN's at metals) were off on average by 0.32 eV (28.4%) in 55 shifts of atoms at interfaces or defects (with the right sign in 50 of the 51 of 0.3 eV or more), 0.33 eV (12.1%) in 16 shifts between layers (with the right sign in 16 of the 16 of 0.3 eV or more) and 0.42 eV (42% of a typical shift of 1 eV) in 38 lines counted from another element's or from a metal's Fermi level. Our marks are 25% with nine right signs in ten for each of the first two groups, and 0.5 eV for the third. By those, the first misses. Without GeO₂'s values, whose miss led us to change Ge's PAW file, the first group was 0.29 eV (26.6%) off, and the first misses. 49 more measured values have no calculated one. A measured peak's assignment to a bonding is itself often inferred, and some were measured on another shell, as Ga's and Ge's 3d. Of the shifts in the first two groups, O's 12 were 0.50 eV (32.1%) off. As a test of the frozen core, HSE06's shifts between gas molecules were set against all-electron ΔSCF in PySCF: O 1s was, on average over 15 shifts, 0.02 eV (1%) off. Each value is one atom's, in one small model, and atoms of one bonding differ by a few tenths of an eV in a glass. The core is frozen but for the hole."], "members": [{"member": "a dangling bond on O, backed by one Si (built at H115), 5.5 Å into the amorphous SiO₂ from interface 1: O114, 0.0 Å from the defect's centre, with bonds to one Si", "HSE06": -5.24, "r²SCAN": -5.18, "PBEsol": -4.94}, {"member": "a dangling bond on Si, backed by three Si (a centre of the Pb family) (built at H106), 0.7 Å into the Si from interface 1: O174, 3.1 Å from the defect's centre, with bonds to two Si", "HSE06": -0.71, "r²SCAN": -0.69, "PBEsol": -0.61}, {"member": "a dangling bond on Si, backed by three Si (a model of the Pb1 centre) (built at H109), 0.7 Å into the Si from interface 1: O107, 3.5 Å from the defect's centre, with bonds to two Si", "HSE06": -0.71, "r²SCAN": -0.68, "PBEsol": -0.6}, {"member": "a dangling bond on Si, backed by three Si (built at H110), 0.6 Å into the Si from interface 2: O185, 3.3 Å from the defect's centre, with bonds to two Si", "HSE06": -0.59, "r²SCAN": -0.57, "PBEsol": -0.49}], "agreement": {"margin": 0.1, "all methods": {"on_each_member's_sign": {"agree": 4, "disagree": 0}, "on_each_pair's_order": {"agree": 5, "disagree": 0, "too_close_to_tell": 1}}, "r²SCAN against HSE06": {"on_each_member's_sign": {"agree": 4, "disagree": 0}, "on_each_pair's_order": {"agree": 5, "disagree": 0, "too_close_to_tell": 1}, "mean_difference": 0.0325, "mean_absolute_difference_as_percent_of_the_mean_size": 1.8, "mean_absolute_difference_in_changes_between_members_as_percent_of_their_mean_size": 0.9}, "PBEsol against HSE06": {"on_each_member's_sign": {"agree": 4, "disagree": 0}, "on_each_pair's_order": {"agree": 5, "disagree": 0, "too_close_to_tell": 1}, "mean_difference": 0.152, "mean_absolute_difference_as_percent_of_the_mean_size": 8.4, "mean_absolute_difference_in_changes_between_members_as_percent_of_their_mean_size": 4.4}}}, {"quantity": "the change that the defect makes in an atom's Si 2p binding energy, in eV, with the defect in charge −1", "methods_and_checks": ["XPS binding energies by ΔSCF in VASP 6.6.1, with plane waves to 420 eV and PAW potentials, in the screened hybrid HSE06, the meta-GGA r²SCAN and the GGA PBEsol, each self-consistent. A binding energy is the total energy with one core electron taken from one atom, less the ground state's, with the atoms held. The valence electrons relax about the hole. The hole is spherical and has no spin, and the other core electrons are frozen, so there are no multiplets, spin–orbit splittings, satellites or widths. The structures were relaxed beforehand in our DFT code's HSE06. The runs have the one k-point (¼, ¼, ¼). The electron leaves the cell, and the hole's periodic images are removed by this study's own solution of Komsa and Pasquarello's model, with the layers' calculated optical permittivities. That leaves a lone hole at its nearest interface, with the thick layer on each side going on for ever, and with any layer of under 8.5 Å between them as it is. No layer has free carriers. The defect has the lowest form that a search found near its site, from starts that were built by rule or proposed by learned potentials. It's named as it was built, and its bonds show what it became. Only a few of the added and near atoms have a hole. Most near ones were picked for a bond to an added atom or for the largest change of their potential in our DFT code, so they aren't typical. Each charge has the spin that a search for lower electronic states found in our DFT code, and keeps it with the hole. Of the charges that stayed at the defect, those given are up to three that HSE06 has lowest as the Fermi level crosses the gap of Si, with the one at its top, and the neutral one of a bare O vacancy. None under −4 was tried, and those over +4 only for some impurities and added protons. The defect's own images are removed by that model too, with static permittivities, and its cell is lined up with the clean stack at the far atoms. Each binding energy is calculated as a difference from the same line in a gas, and put on an absolute scale by the measured Si 2p at 107.3 eV in SiH₄ (as given in Ozaki, arXiv:1607.05544, 2016). A shift uses no measured value. The valence edge of Si is its bulk's, at the layer's middle in the clean stack, in each functional's own bands, and a crystal's includes spin–orbit coupling. Its distance from this cell's last filled level is our DFT code's, with r²SCAN's for PBEsol. A measurement from the Fermi level is higher by that level's height over the edge. Against measurements, this study's HSE06 values (r²SCAN's at metals) were off on average by 0.32 eV (28.4%) in 55 shifts of atoms at interfaces or defects (with the right sign in 50 of the 51 of 0.3 eV or more), 0.33 eV (12.1%) in 16 shifts between layers (with the right sign in 16 of the 16 of 0.3 eV or more) and 0.42 eV (42% of a typical shift of 1 eV) in 38 lines counted from another element's or from a metal's Fermi level. Our marks are 25% with nine right signs in ten for each of the first two groups, and 0.5 eV for the third. By those, the first misses. Without GeO₂'s values, whose miss led us to change Ge's PAW file, the first group was 0.29 eV (26.6%) off, and the first misses. 49 more measured values have no calculated one. A measured peak's assignment to a bonding is itself often inferred, and some were measured on another shell, as Ga's and Ge's 3d. Of the shifts in the first two groups, Si's 36 were 0.20 eV (10.8%) off. As a test of the frozen core, HSE06's shifts between gas molecules were set against all-electron ΔSCF in PySCF: Si 2p was, on average over 5 shifts, 0.26 eV (12%) too large. Each value is one atom's, in one small model, and atoms of one bonding differ by a few tenths of an eV in a glass. The core is frozen but for the hole."], "members": [{"member": "a dangling bond on O, backed by one Si (built at H115), 5.5 Å into the amorphous SiO₂ from interface 1: Si124, 1.5 Å from the defect's centre, with bonds to four O", "HSE06": -2.72, "r²SCAN": -2.69, "PBEsol": -2.59}, {"member": "a dangling bond on Si, backed by three Si (a centre of the Pb family) (built at H106), 0.7 Å into the Si from interface 1: Si100, 0.0 Å from the defect's centre, with bonds to three Si", "HSE06": -1.55, "r²SCAN": -1.53, "PBEsol": -1.31}, {"member": "a dangling bond on Si, backed by three Si (a model of the Pb1 centre) (built at H109), 0.7 Å into the Si from interface 1: Si102, 0.0 Å from the defect's centre, with bonds to three Si", "HSE06": -1.66, "r²SCAN": -1.64, "PBEsol": -1.39}, {"member": "a dangling bond on Si, backed by three Si (built at H110), 0.6 Å into the Si from interface 2: Si7, 0.0 Å from the defect's centre, with bonds to three Si", "HSE06": -1.58, "r²SCAN": -1.55, "PBEsol": -1.29}], "agreement": {"margin": 0.1, "all methods": {"on_each_member's_sign": {"agree": 4, "disagree": 0}, "on_each_pair's_order": {"agree": 3, "disagree": 0, "too_close_to_tell": 3}}, "r²SCAN against HSE06": {"on_each_member's_sign": {"agree": 4, "disagree": 0}, "on_each_pair's_order": {"agree": 4, "disagree": 0, "too_close_to_tell": 2}, "mean_difference": 0.025, "mean_absolute_difference_as_percent_of_the_mean_size": 1.3, "mean_absolute_difference_in_changes_between_members_as_percent_of_their_mean_size": 1.1}, "PBEsol against HSE06": {"on_each_member's_sign": {"agree": 4, "disagree": 0}, "on_each_pair's_order": {"agree": 3, "disagree": 0, "too_close_to_tell": 3}, "mean_difference": 0.233, "mean_absolute_difference_as_percent_of_the_mean_size": 12.4, "mean_absolute_difference_in_changes_between_members_as_percent_of_their_mean_size": 14.2}}}, {"quantity": "the change that the defect makes in an atom's O 1s binding energy, in eV, with the defect in charge 0", "methods_and_checks": ["XPS binding energies by ΔSCF in VASP 6.6.1, with plane waves to 420 eV and PAW potentials, in the screened hybrid HSE06, the meta-GGA r²SCAN and the GGA PBEsol, each self-consistent. A binding energy is the total energy with one core electron taken from one atom, less the ground state's, with the atoms held. The valence electrons relax about the hole. The hole is spherical and has no spin, and the other core electrons are frozen, so there are no multiplets, spin–orbit splittings, satellites or widths. The structures were relaxed beforehand in our DFT code's HSE06. The runs have the one k-point (¼, ¼, ¼). The electron leaves the cell, and the hole's periodic images are removed by this study's own solution of Komsa and Pasquarello's model, with the layers' calculated optical permittivities. That leaves a lone hole at its nearest interface, with the thick layer on each side going on for ever, and with any layer of under 8.5 Å between them as it is. No layer has free carriers. The defect has the lowest form that a search found near its site, from starts that were built by rule or proposed by learned potentials. It's named as it was built, and its bonds show what it became. Only a few of the added and near atoms have a hole. Most near ones were picked for a bond to an added atom or for the largest change of their potential in our DFT code, so they aren't typical. Each charge has the spin that a search for lower electronic states found in our DFT code, and keeps it with the hole. Of the charges that stayed at the defect, those given are up to three that HSE06 has lowest as the Fermi level crosses the gap of Si, with the one at its top, and the neutral one of a bare O vacancy. None under −4 was tried, and those over +4 only for some impurities and added protons. The defect's own images are removed by that model too, with static permittivities, and its cell is lined up with the clean stack at the far atoms. Each binding energy is calculated as a difference from the same line in a gas, and put on an absolute scale by the measured O 1s at 539.9 eV in H₂O (as given in Huang, J. Chem. Theory Comput., 20, 7990, 2024). A shift uses no measured value. The valence edge of Si is its bulk's, at the layer's middle in the clean stack, in each functional's own bands, and a crystal's includes spin–orbit coupling. Its distance from this cell's last filled level is our DFT code's, with r²SCAN's for PBEsol. A measurement from the Fermi level is higher by that level's height over the edge. Against measurements, this study's HSE06 values (r²SCAN's at metals) were off on average by 0.32 eV (28.4%) in 55 shifts of atoms at interfaces or defects (with the right sign in 50 of the 51 of 0.3 eV or more), 0.33 eV (12.1%) in 16 shifts between layers (with the right sign in 16 of the 16 of 0.3 eV or more) and 0.42 eV (42% of a typical shift of 1 eV) in 38 lines counted from another element's or from a metal's Fermi level. Our marks are 25% with nine right signs in ten for each of the first two groups, and 0.5 eV for the third. By those, the first misses. Without GeO₂'s values, whose miss led us to change Ge's PAW file, the first group was 0.29 eV (26.6%) off, and the first misses. 49 more measured values have no calculated one. A measured peak's assignment to a bonding is itself often inferred, and some were measured on another shell, as Ga's and Ge's 3d. Of the shifts in the first two groups, O's 12 were 0.50 eV (32.1%) off. As a test of the frozen core, HSE06's shifts between gas molecules were set against all-electron ΔSCF in PySCF: O 1s was, on average over 15 shifts, 0.02 eV (1%) off. Each value is one atom's, in one small model, and atoms of one bonding differ by a few tenths of an eV in a glass. The core is frozen but for the hole."], "members": [{"member": "a dangling bond on Si, backed by three Si (a centre of the Pb family) (built at H106), 0.9 Å into the Si from interface 1: O174, 3.1 Å from the defect's centre, with bonds to two Si", "HSE06": -0.01, "r²SCAN": -0.03}, {"member": "a dangling bond on Si, backed by three Si (a model of the Pb1 centre) (built at H109), 1.1 Å into the Si from interface 1: O107, 3.4 Å from the defect's centre, with bonds to two Si", "HSE06": -0.05, "r²SCAN": -0.05, "PBEsol": -0.07}, {"member": "a dangling bond on Si, backed by three Si (built at H110), 0.9 Å into the Si from interface 2: O185, 3.4 Å from the defect's centre, with bonds to two Si", "HSE06": 0.0, "r²SCAN": 0.0, "PBEsol": -0.02}, {"member": "a dangling bond on Si, backed by two Si and one O (built at H111), 0.8 Å into the Si from interface 2: O154, 1.6 Å from the defect's centre, with bonds to two Si", "HSE06": -0.04, "r²SCAN": -0.03, "PBEsol": -0.03}], "agreement": {"margin": 0.1, "all methods": {"on_each_member's_sign": {"agree": 0, "disagree": 0, "too_close_to_tell": 4}, "on_each_pair's_order": {"agree": 0, "disagree": 0, "too_close_to_tell": 6}}, "r²SCAN against HSE06": {"on_each_member's_sign": {"agree": 0, "disagree": 0, "too_close_to_tell": 4}, "on_each_pair's_order": {"agree": 0, "disagree": 0, "too_close_to_tell": 6}, "mean_difference": -0.0025, "mean_absolute_difference_as_percent_of_the_mean_size": null, "mean_absolute_difference_in_changes_between_members_as_percent_of_their_mean_size": null}, "PBEsol against HSE06": {"on_each_member's_sign": {"agree": 0, "disagree": 0, "too_close_to_tell": 3}, "on_each_pair's_order": {"agree": 0, "disagree": 0, "too_close_to_tell": 3}, "mean_difference": -0.01, "mean_absolute_difference_as_percent_of_the_mean_size": null, "mean_absolute_difference_in_changes_between_members_as_percent_of_their_mean_size": null}}}, {"quantity": "the change that the defect makes in an atom's O 1s binding energy, in eV, with the defect in charge +1", "methods_and_checks": ["XPS binding energies by ΔSCF in VASP 6.6.1, with plane waves to 420 eV and PAW potentials, in the screened hybrid HSE06, the meta-GGA r²SCAN and the GGA PBEsol, each self-consistent. A binding energy is the total energy with one core electron taken from one atom, less the ground state's, with the atoms held. The valence electrons relax about the hole. The hole is spherical and has no spin, and the other core electrons are frozen, so there are no multiplets, spin–orbit splittings, satellites or widths. The structures were relaxed beforehand in our DFT code's HSE06. The runs have the one k-point (¼, ¼, ¼). The electron leaves the cell, and the hole's periodic images are removed by this study's own solution of Komsa and Pasquarello's model, with the layers' calculated optical permittivities. That leaves a lone hole at its nearest interface, with the thick layer on each side going on for ever, and with any layer of under 8.5 Å between them as it is. No layer has free carriers. The defect has the lowest form that a search found near its site, from starts that were built by rule or proposed by learned potentials. It's named as it was built, and its bonds show what it became. Only a few of the added and near atoms have a hole. Most near ones were picked for a bond to an added atom or for the largest change of their potential in our DFT code, so they aren't typical. Each charge has the spin that a search for lower electronic states found in our DFT code, and keeps it with the hole. Of the charges that stayed at the defect, those given are up to three that HSE06 has lowest as the Fermi level crosses the gap of Si, with the one at its top, and the neutral one of a bare O vacancy. None under −4 was tried, and those over +4 only for some impurities and added protons. The defect's own images are removed by that model too, with static permittivities, and its cell is lined up with the clean stack at the far atoms. Each binding energy is calculated as a difference from the same line in a gas, and put on an absolute scale by the measured O 1s at 539.9 eV in H₂O (as given in Huang, J. Chem. Theory Comput., 20, 7990, 2024). A shift uses no measured value. The valence edge of Si is its bulk's, at the layer's middle in the clean stack, in each functional's own bands, and a crystal's includes spin–orbit coupling. Its distance from this cell's last filled level is our DFT code's, with r²SCAN's for PBEsol. A measurement from the Fermi level is higher by that level's height over the edge. Against measurements, this study's HSE06 values (r²SCAN's at metals) were off on average by 0.32 eV (28.4%) in 55 shifts of atoms at interfaces or defects (with the right sign in 50 of the 51 of 0.3 eV or more), 0.33 eV (12.1%) in 16 shifts between layers (with the right sign in 16 of the 16 of 0.3 eV or more) and 0.42 eV (42% of a typical shift of 1 eV) in 38 lines counted from another element's or from a metal's Fermi level. Our marks are 25% with nine right signs in ten for each of the first two groups, and 0.5 eV for the third. By those, the first misses. Without GeO₂'s values, whose miss led us to change Ge's PAW file, the first group was 0.29 eV (26.6%) off, and the first misses. 49 more measured values have no calculated one. A measured peak's assignment to a bonding is itself often inferred, and some were measured on another shell, as Ga's and Ge's 3d. Of the shifts in the first two groups, O's 12 were 0.50 eV (32.1%) off. As a test of the frozen core, HSE06's shifts between gas molecules were set against all-electron ΔSCF in PySCF: O 1s was, on average over 15 shifts, 0.02 eV (1%) off. Each value is one atom's, in one small model, and atoms of one bonding differ by a few tenths of an eV in a glass. The core is frozen but for the hole."], "members": [{"member": "a dangling bond on Si, backed by three Si (a model of the Pb1 centre) (built at H109), 1.4 Å into the Si from interface 1: O107, 3.3 Å from the defect's centre, with bonds to two Si", "HSE06": 0.48}, {"member": "a dangling bond on Si, backed by two Si and one O (built at H111), 1.0 Å into the Si from interface 2: O154, 1.6 Å from the defect's centre, with bonds to two Si", "HSE06": 0.94}]}]}